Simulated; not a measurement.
{"formula": "K2Hg3Sn2S8", "space_group": "Aea2", "property": "the gap and the moments in a hybrid functional", "method": {"name": "a hybrid functional, starting from the crystal as relaxed in r²SCAN+rVV10", "program": "dft", "settings": {"hybrid": "r2SCAN0"}, "run_in": "r²SCAN0", "as_run": ["The DFT code calculated the crystal as relaxed in r²SCAN+rVV10, with no atom moved, in r²SCAN0, which has 25% exact exchange at every range, with the rest of exchange and correlation from r²SCAN."], "in_general": "Bands and any moments are made self-consistent in the hybrid from the ground state's magnetic order, with atoms held and without spin–orbit coupling. The less a crystal screens, the more exact exchange it needs. In our tests against 125 nonmagnetic solids' measured gaps, HSE06 was mostly nearer where PBE0 gave under 5 eV, which averaged 0.5 too wide. PBE0 was nearer above. Beyond 6.5 eV both fell short. The DFT code gives the levels and the moments, and our own scripts find the band edges among them."}, "notes": ["The DFT code calculated the crystal as relaxed in r²SCAN+rVV10, with no atom moved, in r²SCAN0, which has 25% exact exchange at every range, with the rest of exchange and correlation from r²SCAN."], "values": {"band_gap_by_r²SCAN0_in_eV": 3.02}, "structure": {"cell": {"a": 19.596, "b": 9.959, "c": 8.32}, "sites": [["K", "8b", 0.1203, 0.213, 0], ["Hg", "4a", 0, 0, 0.3497], ["Hg", "8b", 0.2448, 0.4648, 0.1837], ["Sn", "8b", 0.1315, 0.2188, 0.5017], ["S", "8b", 0.0275, 0.2308, 0.3432], ["S", "8b", 0.124, 0.0163, 0.6608], ["S", "8b", 0.1331, 0.4212, 0.6614], ["S", "8b", 0.2308, 0.2158, 0.343]], "relaxed_in": "r²SCAN+rVV10", "starting_structure": "a measured one from the Crystallography Open Database"}, "notes_on_the_results": {"notes": ["Band gap (r²SCAN0): 3.02 eV, indirect, from the zone-boundary point k = (0, 1, 0) to Γ. The least direct gap is 3.79 eV, at Γ. r²SCAN+rVV10's own gap is 1.55 eV, and its least direct gap is 2.23 eV. Here k is in the reciprocal axes of the conventional cell."]}, "run_times": {"this_calculation": ["r²SCAN0 single point with band energies (30 atoms, 16 k-points, bands at 4 k-points): 95 s on 32 vCPUs (AMD EPYC)."]}}